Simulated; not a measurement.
{"formula": "MgCrSF5", "space_group": "P-1", "property": "electric field gradients and quadrupole couplings", "method": {"name": "r²SCAN+U (U = 1 eV on Cr)", "program": "dft", "known_error": "In our tests on 74 crystals, none a known magnet or with a U, 83 quadrupole couplings lay typically 10% from the measured ones, but small ones can be far off, and in four salts with nearly degenerate d orbitals Fe's Mössbauer splittings were mostly 1.6 to 3 times too large."}, "notes": ["The gradients are for atoms at rest. Vzz is the tensor's principal value of largest size. A coupling is the size of eQVzz/h, for the isotope's tabulated quadrupole moment Q (Stone, IAEA, INDC(NDS)-0833, 2021). A site's number counts its element's sites in the structure's order.", "The gradients are those of the magnetic state, whose order, uneven filling of the orbitals or slight distortion can give a site a gradient or an asymmetry that the structure's symmetry forbids. Where it makes a site's atoms differ, the largest is given. An NQR line leaves out the hyperfine field of that order, which would split it.", "The remaining notes are on the crystal's structure and ground state.", "In our tests on five chlorides and bromides, the gap in r²SCAN with a U was up to 1.5 eV too narrow. We have tested no fluoride, whose gap may be several eV too narrow.", "r²SCAN+U can choose the wrong magnetic order, or give one to a crystal that really has none."], "caution": "Some of these results are doubtful; see the notes after them.", "structure": {"cell": {"a": 5.456, "b": 6.394, "c": 7.351, "alpha": 109.01, "beta": 92.08, "gamma": 114}, "sites": [["Mg", "2i", 0.2886, 0.5563, 0.4111], ["Cr", "1a", 0, 0, 0], ["Cr", "1b", 0, 0, 0.5], ["S", "2i", 0.4837, 0.1446, 0.0101], ["F", "2i", 0.0249, 0.7036, 0.4921], ["F", "2i", 0.0457, 0.9306, 0.2322], ["F", "2i", 0.0734, 0.3323, 0.1485], ["F", "2i", 0.3855, 0.1638, 0.6035], ["F", "2i", 0.4907, 0.632, 0.6653]], "relaxed_in": "r²SCAN+U (U = 1 eV on Cr)", "starting_structure": "a calculated one from the Alexandria database"}, "values": {"sites": {"Mg": {"Vzz_1e21_V_per_m2": 1.36, "asymmetry": 0.91, "Vzz_axis": "at 66° to its shortest bond (to F)", "isotope": "25Mg", "quadrupole_coupling_size_MHz": 6.54, "highest_NQR_line_MHz": 1.76}, "Cr1": {"Vzz_1e21_V_per_m2": -2.8, "asymmetry": 0.49, "isotope": "53Cr", "quadrupole_coupling_size_MHz": 10.1, "highest_NQR_line_MHz": 5.27}, "Cr2": {"Vzz_1e21_V_per_m2": -2.26, "asymmetry": 0.11, "isotope": "53Cr", "quadrupole_coupling_size_MHz": 8.21, "highest_NQR_line_MHz": 4.12}, "S": {"Vzz_1e21_V_per_m2": -23.4, "asymmetry": 0.5, "isotope": "33S", "quadrupole_coupling_size_MHz": 39.2, "highest_NQR_line_MHz": 20.4}, "F1": {"Vzz_1e21_V_per_m2": 8.2, "asymmetry": 0.84}, "F2": {"Vzz_1e21_V_per_m2": 12.7, "asymmetry": 0.28}, "F3": {"Vzz_1e21_V_per_m2": 9.76, "asymmetry": 0.06}, "F4": {"Vzz_1e21_V_per_m2": 10.5, "asymmetry": 0.22}, "F5": {"Vzz_1e21_V_per_m2": -6.5, "asymmetry": 0.9}}}, "ground_state": {"method": "r²SCAN+U", "program": "dft", "energy_above_hull_meV_per_atom": 186, "magnetic_order": "antiferromagnetic"}, "notes_on_the_results": {"notes": ["Where the asymmetry is near 1, Vzz's sign and axis say little.", "The remaining notes are on the crystal's structure and ground state.", "The crystal's relaxation began in space group P1 with 16 atoms in the primitive cell, and ended within 0.03 Å of the higher symmetry of space group P-1."]}, "run_times": {"this_property": ["r²SCAN+U single point with electric field gradients (32 atoms, 108 k-points, spin-polarised): 2.7 min on 16 vCPUs (AMD EPYC)."]}}